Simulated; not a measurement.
{"formula": "Zn4B6O13", "space_group": "I-43m", "property": "point defect", "of": {"defect": "interstitial O"}, "method": {"name": "HSE06 supercell at one k-point, with the atoms held where r²SCAN left them after a search in PBEsol, and corrected for its size", "program": "VASP 6.6.1, with our DFT code for the band gap and the permittivities, and pydefect 0.10.1 for the correction"}, "notes": ["Each charge's spin was chosen at a k-point that splits degenerate levels, and in PBEsol unless another came close there, so a higher one may be the true one. Only its likeliest places were calculated, so a lower one may have been missed. Only the nearest neighbours are listed, so longer bonds may be left out.", "The remaining notes are on the crystal's structure and ground state.", "The gap in r²SCAN is typically 20 to 30% too narrow, by our tests."], "caution": "Some of these results are doubtful; see the notes after them.", "values": {"host_band_gap_eV": 5.48, "stable_charges": [1, 0, -1, -2], "transition_levels": [{"charges": "+1/0", "above_valence_band_eV": 0.55, "below_conduction_band_eV": 4.93}, {"charges": "0/-1", "above_valence_band_eV": 3.55, "below_conduction_band_eV": 1.93}, {"charges": "-1/-2", "above_valence_band_eV": 4.14, "below_conduction_band_eV": 1.34}]}, "structure": {"cell": {"a": 7.462}, "sites": [["Zn", "8c", 0.1527, 0.1527, 0.1527], ["B", "12d", 0.25, 0.5, 0], ["O", "2a", 0, 0, 0], ["O", "24g", 0.14, 0.14, 0.4151]], "relaxed_in": "r²SCAN", "starting_structure": "a measured one from the Crystallography Open Database"}, "ground_state": {"method": "r²SCAN", "program": "our DFT code", "energy_above_hull_meV_per_atom": 0, "magnetic_order": "none"}, "notes_on_the_results": {"notes": ["Charges from +2 to −2 were calculated, in a supercell of 92 atoms whose images lie 10.6 Å apart. There, at one mean-value k-point, away from Γ, VASP relaxed 17 defect structures with PBEsol, and then, with r²SCAN, the best at each charge that the defect held. A relaxation stops, often at its first step in the second functional, once it is predicted to gain under 4 meV more in the first or 8 meV in the second, and that gain is counted. One that runs out of steps may have up to 50 meV left. The size correction (after Kumagai and Oba) uses a static permittivity of 7.3.", "VASP then ran HSE06 on four of the defect's structures and on the perfect cell, with the atoms held. Those are the states that were stable in r²SCAN or might become so, and the hybrid hasn't tested any other charge. The valence-band top is the perfect cell's highest level, moved by r²SCAN's step from its k-point to the true top, and the gap of 5.5 eV is HSE06's by our DFT code.", "As the Fermi level rises through the gap, the defect's charge goes from +1 to 0, then −1, then −2. (+1/0) lies 0.55 eV above the valence-band top and 4.93 eV below the conduction-band bottom. (0/−1) lies 3.55 eV above the valence-band top and 1.93 eV below the conduction-band bottom. (−1/−2) lies 4.14 eV above the valence-band top and 1.34 eV below the conduction-band bottom.", "Counting from the valence-band top, the study from r²SCAN's energies, in the same gap, has (+1/0) at 1.10 eV; (0/−1) at 3.16 eV; (−1/−2) at 4.19 eV.", "At a charge of −2, it has 4 Zn at 2.00 Å and 1 O at 2.33 Å. At a charge of −1, with one unpaired electron and 70% of the atoms' spin on one O, it has 3 Zn at 2.03 Å and 1 O at 2.12 Å. At a charge of 0, it has 1 O at 1.46 Å, and one O atom has moved 0.7 Å away from it. At a charge of +1, with one unpaired electron and 61% of the atoms' spin on two O, it has 1 O at 1.41 Å, and one O atom has moved 0.7 Å away from it.", "At a charge of +1, HSE06 leaves a force of 2.3 eV/Å, net of any in the perfect cell, on an atom, so that state might gain up to some tenths of an eV by relaxing.", "HSE06 often makes so wide a gap too narrow, by a few tenths of an eV or, in the widest, by over 2 eV, so levels may lie further from one edge or both than is given, and one just inside the true gap may be missed."], "on_the_method": {"known_error": "This sort of defect wasn't checked systematically, but donors' levels deeper than 0.1 eV were 0.3 eV from measured ones on average, and anion vacancies' 0.5 eV."}}, "run_times": {"this_property": ["Our DFT code, r²SCAN single point (23 atoms, 4×4×4 k-mesh): 10 s on 4 vCPUs (AMD EPYC).", "Our DFT code, HSE06 single point with band energies (23 atoms, 3×3×3 k-mesh, bands at 1 k-point): 18 s on 16 vCPUs (AMD EPYC).", "Our DFT code, r²SCAN single point with band energies (23 atoms, 5×5×5 k-mesh, bands at 4 k-points): 12 s on 4 vCPUs (AMD EPYC).", "Our DFT code, r²SCAN DFPT Γ-point phonons, permittivity and Born charges with their ground state (23 atoms, 4×4×4 k-mesh, further k-points of its own for the field's response): 81 s on 4 vCPUs (AMD EPYC 9R45).", "pydefect, finite-size charge corrections, 19 runs: 2 to 5 s each on 4 vCPUs, summing to 47 s.", "Its runs, timed or not, include those on the perfect crystal, and the semilocal search for the defect's structures."]}}